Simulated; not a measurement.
{"formula": "CuAuZn2", "space_group": "Fm-3m", "property": "Seebeck coefficient against doping and temperature", "of": {"carriers": "holes"}, "method": {"name": "Boltzmann equation at a constant relaxation time, on r²SCAN's bands with spin–orbit coupling", "program": "The DFT code and BoltzTraP2 26.3.1", "known_error": "In our tests on six undoped semimetals at 300 K, it had the wrong sign in four, and missed the measured coefficients by 9 to 177 μV/K. In later tests with the DFT code on ScAs and WSi₂, whose bands overlap by over 1 eV, it had the right signs, and missed their small coefficients by up to 7 μV/K. Our only test on a doped crystal whose bands overlap by over 0.1 eV in r²SCAN was Cu₃SbSe₄, which is really a semiconductor, and there it missed measured coefficients by up to 340 μV/K."}, "notes": ["Each mass is that of one parabolic band with as many holes and the same conductivity or Seebeck coefficient. Those are of the holes alone, and count the undoped crystal's own among them. The Seebeck mass is null where no such band was found.", "While one sign of carrier conducts, the coefficient depends on how the relaxation time changes with energy, and not on its length. The second set of values has scattering in proportion to the density of states, which in doped crystals missed measurements by more, nearly always falling short, and sometimes had the wrong sign. Among undoped semimetals it had the measured sign in CoSi, NbP, NbAs, TaAs and ScAs, but on r²SCAN's bands not in Fe₂VAl.", "Doping only moves the Fermi level in the static crystal's bands, which is crude at 10²¹ per cm³. Phonon drag and polarons are left out, and whether the crystal can be so doped or so heated isn't calculated.", "The remaining notes are on the crystal's structure and ground state.", "A real form can lie above another if it is made at high pressure or temperature. DFT can also misrank two forms, as r²SCAN puts rutile above anatase, and hcp Co above bcc."], "caution": "Some of these results are doubtful; see the notes after them.", "values": {"seebeck_coefficient_microvolt_per_K": null}, "structure": {"cell": {"a": 6.094}, "sites": [["Cu", "4a", 0, 0, 0], ["Au", "4b", 0.5, 0.5, 0.5], ["Zn", "8c", 0.25, 0.25, 0.25]], "relaxed_in": "r²SCAN", "starting_structure": "a measured one from the Crystallography Open Database"}, "ground_state": {"method": "r²SCAN", "program": "dft", "energy_above_hull_meV_per_atom": 15, "magnetic_order": "none"}, "notes_on_the_results": {"notes": ["The interpolation misses further points by about 13 meV, which is more than our check allows. So the figures are only a guide, and aren't counted as this crystal's values.", "The undoped crystal's own electrons and holes change the coefficient by 10 μV/K or more up to 10²¹ per cm³ at 300 K, up to 10²¹ at 600 K and up to 10²¹ at 900 K, and the second set's often at heavier doping and lower temperature too. Those values hang on the overlap, and on giving electrons and holes the same relaxation time. r²SCAN can close a real gap.", "The bands have an overlap of 5.39 eV, against an overlap of 6.12 eV without spin–orbit coupling. A narrow gap or an overlap can change much with the method, and these results with it.", "Within 0.3 eV of their top, the valence bands have maxima at Γ (one valley) and at a point near k = (0.17, 0.18, 0.18) (8 valleys, 0.29 eV lower). Here k is in the reciprocal axes of the conventional cell. Valleys with a barrier of under 15 meV between them count as one.", "BoltzTraP2 interpolated the bands from 709 k-points that symmetry leaves distinct, and misses further points in and around the overlap by about 13 meV.", "If the real crystal has a gap, even HSE06 may leave it too narrow or closed, since the structure was relaxed without one, which can move the bonds that set it.", "The undoped values hang on the overlap, and the coefficient above all on the assumption that electrons and holes have the same relaxation time.", "No doping that was calculated gives the coefficient the carriers' own sign, so they have no power factor.", "The remaining notes are on the crystal's structure and ground state.", "The crystal lies 15 meV per atom above another structure of this formula, one from Alexandria in space group I-4m2."]}, "run_times": {"this_property": ["r²SCAN+SOC single point with band energies (4 atoms, 1,024 k-points, bands at 35 k-points): 14 s on 4 vCPUs (AMD EPYC).", "r²SCAN+SOC single point with band energies, 3 runs (4 atoms, 1,024 k-points): from 13 s (bands at 188 k-points) to 20 s (bands at 257 k-points) on 16 vCPUs (AMD EPYC), summing to 49 s.", "BoltzTraP2, band interpolation and Boltzmann transport (4 atoms, 12 bands, 709 irreducible k-points): 65 s on 4 vCPUs (AMD EPYC).", "BoltzTraP2, band interpolation and search for valleys (4 atoms, 12 bands, 709 irreducible k-points): 38 s on 4 vCPUs (AMD EPYC).", "Together these used 21 vCPU-minutes."]}}